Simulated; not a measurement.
{"formula": "Co3Se4", "space_group": "Fd-3m", "property": "lattice thermal conductivity", "of": {"temperature_K": 300}, "method": {"name": "the phonons' Boltzmann equation with three-phonon, four-phonon and isotope scattering but none by spins, and wave-like tunnelling between branches, on forces from r²SCAN", "program": "The DFT code, phono3py 4.13 and FourPhonon 1.3, with our own scripts for the force constants", "known_error": "In our test of r²SCAN near 300 K on 44 crystals that are bonded in three dimensions, it lay typically 13% above single crystals' measured values and 50% above polycrystals', and one in ten was off by a factor of 2. None of those was a metal or a magnet, or held hydrogen."}, "notes": ["The conductivity is a mean over directions, for the perfect lattice as it is at 0 K, whether or not that survives to this temperature.", "The force constants were fitted to the forces in 44 randomly displaced supercells, with Born charges found by perturbation theory with PBEsol+U, on the crystal as relaxed in that, with a U of 3.32 eV on Co.", "The forces are those of the antiferromagnetic state that was calculated, at 0 K. Heat that the spins carry is left out, and so is their scattering of phonons. That scattering would lower the lattice's part, above all where the spins are disordered. In our test at 300 K, MnF₂, MnO and MnTe, and NiO and Fe₂O₃ with a U, came out at 0.7 to 1.4 times their measured conductivities, but Cr₂O₃ at 3.4 times.", "The strongest bonds set the cubic forces' share, which says little of a loosely held atom.", "The carriers' medians are weighted by the heat that each mode carries, and that of the free path needn't be the product of the other two. These medians follow whichever modes still carry the heat, so more scattering can raise them.", "Branches are counted from the lowest at each wavevector.", "The phonons' mesh has 729 wavevectors, and a listed mode's share of the heat is that of all its equivalent wavevectors together. The modes nearest Γ also stand for the longer waves that the mesh misses, so their shares, and those of the lowest frequencies, depend on the mesh.", "Tunnelling between branches is in the conductivity, and is left out of the shares of the heat and of the medians.", "The grains' walls are taken to scatter every phonon.", "An element's sites are numbered in the order in which the structure lists them.", "The heat capacity and the diffusivity too are the vibrations' alone.", "Wavevectors q are in the reciprocal axes of the conventional cell.", "The remaining notes are on the crystal's structure and ground state.", "r²SCAN's large moments can open a gap in a chalcogenide or pnictide of Fe, Co or Ni that is really a metal, as FeSe is, though a real gap may also be over twice as wide.", "r²SCAN can choose the wrong magnetic order, or give one to a crystal that really has none."], "caution": "The crystal's structure or ground state is in some doubt; see the notes after the results.", "structure": {"origin_choice": 2, "cell": {"a": 9.983}, "sites": [["Co", "8a", 0.125, 0.125, 0.125], ["Co", "16d", 0.5, 0.5, 0.5], ["Se", "32e", 0.2618, 0.2618, 0.2618]], "relaxed_in": "r²SCAN", "starting_structure": "a calculated one from the Materials Project"}, "values": {"conductivity_W_per_m_K": 17, "isotopically_pure_conductivity_W_per_m_K": 18, "conductivity_in_100_nm_grains_W_per_m_K": 8.5, "frequency_below_which_heat_is_carried_in_100_nm_grains_cm-1": {"50%": 78, "90%": 172}, "percent_of_heat_by_the_lowest_three_branches_in_100_nm_grains": 60, "lattice_thermal_diffusivity_mm2_per_s": 7.8, "isochoric_heat_capacity_MJ_per_m3_K": 2.15, "heat_carriers": {"median_free_path_nm": 99, "median_speed_km_per_s": 2.6, "median_lifetime_ps": 35, "percent_of_heat_capacity_that_carries_half_the_heat": 1.5}, "frequency_below_which_heat_is_carried_cm-1": {"50%": 60, "90%": 145}, "percent_of_heat_by_frequency_cm-1": {"0 to 20": 7, "20 to 40": 19, "40 to 60": 25, "60 to 80": 20, "80 to 100": 8, "100 to 120": 5, "120 to 140": 5, "140 to 160": 4, "160 to 180": 3, "over 180": 4}, "percent_of_heat_by_branch": {"1": 24, "2": 30, "3": 23, "4": 2, "5": 2, "6": 2, "7 to 42": 17}, "modes_that_carry_the_most_heat": [{"branch": 3, "at": "q = (1/9, 1/9, 1/9)", "equivalent_wavevectors": 8, "frequency_cm-1": 32, "speed_km_per_s": 4.9, "lifetime_ps": 82, "percent_of_heat": 3.9}, {"branch": 3, "at": "q = (1/3, 1/9, 1/9)", "equivalent_wavevectors": 24, "frequency_cm-1": 58, "speed_km_per_s": 4.5, "lifetime_ps": 45, "percent_of_heat": 3.9}, {"branch": 1, "at": "q = (1/9, 1/9, 1/9)", "equivalent_wavevectors": 8, "frequency_cm-1": 17, "speed_km_per_s": 2.6, "lifetime_ps": 250, "percent_of_heat": 3.4}, {"branch": 2, "at": "q = (1/9, 1/9, 1/9)", "equivalent_wavevectors": 8, "frequency_cm-1": 17, "speed_km_per_s": 2.6, "lifetime_ps": 250, "percent_of_heat": 3.4}, {"branch": 3, "at": "q = (2/9, 2/9, 0)", "equivalent_wavevectors": 12, "frequency_cm-1": 50, "speed_km_per_s": 4.6, "lifetime_ps": 66, "percent_of_heat": 3.2}, {"branch": 1, "at": "q = (2/9, 0, 0)", "equivalent_wavevectors": 6, "frequency_cm-1": 21, "speed_km_per_s": 2.8, "lifetime_ps": 220, "percent_of_heat": 2.5}, {"branch": 2, "at": "q = (2/9, 0, 0)", "equivalent_wavevectors": 6, "frequency_cm-1": 21, "speed_km_per_s": 2.8, "lifetime_ps": 220, "percent_of_heat": 2.5}, {"branch": 2, "at": "q = (1/3, 1/9, 1/9)", "equivalent_wavevectors": 24, "frequency_cm-1": 34, "speed_km_per_s": 2.6, "lifetime_ps": 75, "percent_of_heat": 2.2}], "heat_capacity_weighted_anharmonic_linewidth_percent_of_frequency": 0.36, "cubic_forces_at_classical_thermal_displacements_percent_of_harmonic": 16, "four_phonon_percent_of_heat_carrying_phonons_scattering": 4, "tunnelling_percent_of_conductivity": 2}, "ground_state": {"method": "r²SCAN", "program": "dft", "energy_above_hull_meV_per_atom": 0, "magnetic_order": "antiferromagnetic", "kind_of_order_is_decided_in_this_method": false}, "notes_on_the_results": {"notes": ["The conductivity would be 5% higher without four-phonon scattering, and 1% lower in the relaxation-time approximation.", "Our own correction for the longest sound waves, which phono3py's mesh samples poorly, gives 9% of the conductivity.", "Tunnelling isn't calculated again for the mean values without four-phonon scattering, with one isotope of each element and in grains, but is held at 0.31 W/(m K).", "By the fitted force constants, the lowest optical mode at Γ is 117 cm⁻¹, with 71% of its kinetic energy on Se and 29% on Co (29% on Co2); and the lowest mode of the waves that double the cell, at L, is 62 cm⁻¹, moving the atoms mostly across the wavevector, with 68% of its kinetic energy on Se and 32% on Co (24% on Co2).", "A separate calculation of its harmonic spectrum, by frozen waves, found no imaginary mode at its own wavevectors.", "The remaining notes are on the crystal's structure and ground state.", "The magnetic order is undecided, since the states that were compared may fill their orbitals differently."]}, "run_times": {"this_property": ["Drawing of randomly displaced supercells: 1 s on 4 vCPUs (Intel Xeon).", "r²SCAN single point, 48 runs (spin-polarised): from 66 s (42 atoms, 24 k-points) to 11 min (56 atoms, 24 k-points) on 16 vCPUs (AMD EPYC), summing to 2.2 h.", "PBEsol+U single point, 5 runs (14 atoms, spin-polarised): from 7 s (3×3×3 k-mesh, light settings) to 25 s (6×6×6 k-mesh) on 4 vCPUs (AMD EPYC), summing to 75 s.", "PBEsol+U search for the lowest filling of the orbitals, 2 runs (14 atoms, 2×2×2 k-mesh, spin-polarised, light settings): 5 to 98 s each on 4 vCPUs (AMD EPYC).", "PBEsol+U relaxation (14 atoms, 4×4×4 k-mesh, spin-polarised, 5 steps): 24 s on 4 vCPUs (AMD EPYC).", "PBEsol+U single point with band energies, 3 runs (14 atoms, 6×6×6 k-mesh, spin-polarised): from 34 s (bands at 30 k-points) to 46 s (bands at 34 k-points) on 4 vCPUs (AMD EPYC), summing to 2.0 min.", "PBEsol+U DFPT permittivity and Born charges with their ground state (14 atoms, 6×6×6 k-mesh, 10×10×10 k-mesh for the field's response in a reduced basis, spin-polarised): 5.0 min on 32 vCPUs (AMD EPYC).", "phono3py and FourPhonon, phonon Boltzmann transport with three-phonon scattering and randomly sampled four-phonon processes, after a fit of force constants to given forces (14 atoms, 729 three-phonon q-points): 85 s on 16 vCPUs (Intel Xeon).", "Together these used 38 vCPU-hours."]}}